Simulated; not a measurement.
{"formula": "YMgRh", "space_group": "P-62m", "property": "Bader charges", "method": {"name": "r²SCAN, with Bader's analysis of the density", "program": "our DFT code", "known_error": "In our tests on over 100 crystals, our DFT code's and VASP's mean charges of an element differed by 0.01 e in the median, and by about 0.3 e at most, in perchlorates, where our DFT code's match a calculation with all the electrons."}, "notes": ["Sites are numbered by element in the order of the structure's list, and are given only where an element's atoms differ by 0.05 e or more.", "A Bader charge is not an oxidation state: in a salt it's usually smaller, and in an alloy it also counts how the atoms share the space.", "Our own script averages the atoms' charges, and gives any maximum of the density on a bond between two like atoms of a non-metal or metalloid to those atoms.", "Electrons between the atoms, as in an electride, count as an atom's unless the density has a maximum there."], "caution": "The crystal's structure or ground state is in some doubt; see the notes after the results.", "values": {"mean_charges_e": {"Y": 1.57, "Mg": 1.4, "Rh": -2.97}, "charges_of_unlike_sites_e": {"Rh1": -3.44, "Rh2": -2.73}, "mean_basin_volumes_Å3": {"Y": 16.6, "Mg": 7.3, "Rh": 37.8}}, "structure": {"cell": {"a": 7.279, "c": 4.035}, "sites": [["Y", "3f", 0.4124, 0, 0], ["Mg", "3g", 0.7575, 0, 0.5], ["Rh", "1a", 0, 0, 0], ["Rh", "2d", "1/3", "2/3", 0.5]], "relaxed_in": "r²SCAN", "starting_structure": "a calculated one from the Open Quantum Materials Database"}, "ground_state": {"method": "r²SCAN", "program": "our DFT code", "energy_above_hull_meV_per_atom": 8, "magnetic_order": "none"}, "notes_on_the_results": {"notes": ["The remaining notes are on the crystal's structure and ground state.", "The crystal lies 8 meV per atom above another structure of this formula, one built by analogy with a form of NdMgRh, in space group Pnma."]}, "run_times": {"this_property": ["Our DFT code, r²SCAN single point with Bader charges (9 atoms, 588 k-points): 26 s on 4 vCPUs (AMD EPYC)."]}}